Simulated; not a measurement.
{"formula": "BN", "crystal": "cubic BN", "space_group": "F-43m", "property": "how much a point defect lowers the lattice thermal conductivity", "of": {"defect": "Y on B's site", "site": "4a (0, 0, 0)", "charge": 0, "unpaired_electrons": 0, "guest's_distance_from_that_site_in_r²SCAN_Å": 0.01, "masses_amu": {"Y": 88.9, "B": 10.8}, "1e20_per_cm3_as_percent_of_the_atoms": 0.059}, "series": ["Defects on B's site in cubic BN, at a charge of 0, as scatterers of heat", "Y on B's site in cubic BN, at each charge, as a scatterer of heat", "Y on B's site in different crystals, at a charge of 0, as a scatterer of heat"], "method": {"programs": "VASP 6.6.1 for the forces, phono3py 4.13 for three-phonon scattering and the Boltzmann equation, FourPhonon 1.3 for four-phonon scattering, and our own scripts for the sum over the three lowest branches, isotope scattering (by Tamura's formula), relaxations, force constants and T-matrix", "steps": ["The defect's spin and starting structure were taken from a separate search of ours in VASP, among several structures. By that search's energies in r²SCAN, set against HSE06's band edges, this is its stable charge for Fermi levels from 0.63 to 5.79 eV above the valence-band top, in a gap of 5.79 eV.", "It was relaxed in r²SCAN in supercells of 64 and 216 sites, and from r²SCAN's structure in HSE06 and in PBEsol in 64, each at that method's own lattice constants. Since one k-point can distort a defect in the small supercell, r²SCAN relaxed it there with 4 symmetric ones, and the force that one alone then leaves was taken out of the other two methods' relaxations. Its distances and stretching constants are given for the large supercell in r²SCAN, and for the small one in the other two.", "In each of those, force constants were calculated for the guest and its first neighbours, and for any far-moved or spin-bearing atoms and their neighbours, by moves of ±0.02 Å, with symmetry used for equivalent atoms. HSE06 and PBEsol take the change from the small supercell to the large one from r²SCAN. Further out, to about 7 Å, the change in the force constants comes from the defect's strain and the pure crystal's third-order constants.", "Each phonon's rate of scattering is the T-matrix's, which holds to all orders for one defect in an endless crystal (after Mingo and others, 2010). It's averaged over the defect's orientations, multiplied by the concentration, and added to the phonon's other rates. A rate that is given for a frequency is a weighted mean over the phonons within about 12% of it, each scaled to it as the fourth power (or within about 20% and as the square, for the pure crystal's). So near a sharp resonance it can be far from the rate at that very frequency. Mass and bonds interfere, so their separate parts don't add up to the whole. A resonance here is a frequency at which one scattering channel's phase shift rises through an odd multiple of π/2, where that channel scatters as strongly as it can. It may be sharp or very broad, and is counted only if the shift goes on by at least 0.1π before it falls back. The shifts are found with the crystal's spectrum smoothed over about 0.2% of its highest frequency, so a resonance that needs a sharper feature of that spectrum, such as a flat band's edge, isn't counted. In 200 tests on coarser grids of frequencies and wavevectors, 96% gave the same result within 3%. In the others the lowest resonance moved by up to 60%, or was found on only one grid.", "The pure crystal was relaxed in each method, at 0 K and with no thermal expansion. HSE06's was relaxed in r²SCAN with the hybrid's change in the forces and stress added, as found in a supercell of 64 atoms.", "Its harmonic force constants come from moving each atom by ±0.02 Å, in r²SCAN in a supercell of 216 atoms. HSE06's and PBEsol's are those, plus the method's own difference from r²SCAN in 64 atoms. Each supercell has one k-point, away from Γ, and a cutoff of 420 eV. The dipoles' long-range part has VASP's Born charges in PBEsol, and the electronic permittivity in r²SCAN from our DFT code. It's multiplied by 0.97 in HSE06 and 0.83 in PBEsol, as fitted to their distant force constants.", "Its third- and fourth-order constants were fitted to the forces in small, randomly shaken supercells, in r²SCAN and in PBEsol. HSE06 has no fit of its own. It takes r²SCAN's, with the third order multiplied by 1.06, the ratio of the two methods' cubic forces in one shaken supercell.", "The conductivity is the lattice's alone, with three-phonon, four-phonon and natural isotope scattering, and is a mean over directions unless one is named. Relaxation times were summed over a mesh of 29,791 wavevectors, except in the three lowest branches, which our own script summed over 6,000 distinct ones that crowd towards Γ. There the three- and four-phonon rates are interpolated, with the three-phonon ones near Γ calculated on meshes two and four times as fine. For longer waves than were calculated, both are taken to fall as the square of the frequency. What the full solution of the Boltzmann equation adds to the relaxation times' result was taken from a mesh of 9,261 wavevectors, and the tunnelling between branches was added."], "known_error": "This method missed our pass mark against measurements at 300 K. For 11 impurities that give few free carriers, r²SCAN's added thermal resistivity is typically off by a factor of 1.6, either way, where the mark was 1.5. The worst three are off by 2.5 to 3, and the conductivity itself typically by 22%. Of 21 pairs of their samples that differ clearly, 15 are in the right order. A twelfth impurity gave no result. The change in the force constants is cut off beyond the nearest atoms, in every method alike. Against r²SCAN's own forces for a frozen sound wave, on ten dopants, that put the bonds' part of the scattering off by about 10% in the middle of the acoustic band, and by a typical factor of 1.5 (2.7 at worst) at the lowest frequencies tested, either way. Against published calculations of 12 defects, r²SCAN's added resistivity is within 40% for nine. For three shallow dopants it's about two to four times smaller than theirs, which we haven't explained."}, "results": {"r²SCAN": {"mean_conductivity_at_300_K_W_per_m_K": {"pure": 788, "1e17 per cm³": 782, "1e18 per cm³": 748, "1e19 per cm³": 594, "1e20 per cm³": 256, "1e21 per cm³": 61.7}, "defects_per_cm3_that_lower_it_by": {"a tenth": 2.5e+18, "half": 4e+19}, "with_1e20_defects_per_cm3": {"fall_at_300_K_percent": 68, "added_thermal_resistivity_at_300_K_m_K_per_kW": 2.6, "conductivity_at_300_K_with_part_of_the_scattering_W_per_m_K": {"the change of mass alone": 328, "the change of the bonds alone": 265}, "other_conductivities_W_per_m_K": {"at 200 K": {"pure": 1530, "with_defects": 302}, "at 400 K": {"pure": 588, "with_defects": 245}, "at 600 K": {"pure": 414, "with_defects": 219}, "with boundaries that limit free paths to 20 nm, at 300 K": {"pure": 67.5, "with_defects": 53.5}, "with boundaries that limit free paths to 100 nm, at 300 K": {"pure": 216, "with_defects": 122}, "with boundaries that limit free paths to 1000 nm, at 300 K": {"pure": 535, "with_defects": 191}}, "below_which_half_of_the_heat_is_carried_by_relaxation_times_at_300_K": {"frequency_THz": {"pure": 11}, "free_path_nm": {"pure": 270}}, "mean_scattering_rates_of_phonons_at_300_K_per_ns": {"3 THz": {"by_the_defects": 8.5, "by_their_mass_alone": 1.2, "by_their_bonds_alone": 1.8, "in_the_pure_crystal": 5.4}, "4 THz": {"by_the_defects": 280, "by_their_mass_alone": 5.2, "by_their_bonds_alone": 7.1, "in_the_pure_crystal": 9.0}, "6 THz": {"by_the_defects": 120, "by_their_mass_alone": 97, "by_their_bonds_alone": 73, "in_the_pure_crystal": 19}, "8 THz": {"by_the_defects": 71, "by_their_mass_alone": 600, "by_their_bonds_alone": 500, "in_the_pure_crystal": 27}, "12 THz": {"by_the_defects": 110, "by_their_mass_alone": 83, "by_their_bonds_alone": 210, "in_the_pure_crystal": 39}, "16 THz": {"by_the_defects": 130, "by_their_mass_alone": 60, "by_their_bonds_alone": 150, "in_the_pure_crystal": 69}}}, "lowest_resonance": {"frequency_THz": 4.5}, "the_guest's_neighbours": [{"to": "4 N", "distance_Å": 1.98, "stretching_constant_eV_per_Å2": 25.8}], "B's_neighbours_in_the_pure_crystal": [{"to": "4 N", "distance_Å": 1.56, "stretching_constant_eV_per_Å2": 9.3}], "principal_stiffnesses_against_moving_that_atom_alone_eV_per_Å2": {"Y": [37.9, 37.9, 37.9], "B in the pure crystal": [33.1, 33.1, 33.1]}}, "HSE06": {"mean_conductivity_at_300_K_W_per_m_K": {"pure": 879, "1e17 per cm³": 872, "1e18 per cm³": 833, "1e19 per cm³": 656, "1e20 per cm³": 279, "1e21 per cm³": 67.9}, "defects_per_cm3_that_lower_it_by": {"a tenth": 2.4e+18, "half": 3.8e+19}, "with_1e20_defects_per_cm3": {"fall_at_300_K_percent": 68, "added_thermal_resistivity_at_300_K_m_K_per_kW": 2.4, "conductivity_at_300_K_with_part_of_the_scattering_W_per_m_K": {"the change of mass alone": 351, "the change of the bonds alone": 288}, "other_conductivities_W_per_m_K": {"at 200 K": {"pure": 1720, "with_defects": 329}, "at 400 K": {"pure": 651, "with_defects": 268}, "at 600 K": {"pure": 460, "with_defects": 241}, "with boundaries that limit free paths to 20 nm, at 300 K": {"pure": 69.4, "with_defects": 55.4}, "with boundaries that limit free paths to 100 nm, at 300 K": {"pure": 226, "with_defects": 129}, "with boundaries that limit free paths to 1000 nm, at 300 K": {"pure": 579, "with_defects": 204}}, "below_which_half_of_the_heat_is_carried_by_relaxation_times_at_300_K": {"frequency_THz": {"pure": 11}, "free_path_nm": {"pure": 310}}, "mean_scattering_rates_of_phonons_at_300_K_per_ns": {"3 THz": {"by_the_defects": 8.9, "by_their_mass_alone": 1.1, "by_their_bonds_alone": 1.8, "in_the_pure_crystal": 4.7}, "4 THz": {"by_the_defects": 370, "by_their_mass_alone": 4.8, "by_their_bonds_alone": 7.1, "in_the_pure_crystal": 8.4}, "6 THz": {"by_the_defects": 100, "by_their_mass_alone": 83, "by_their_bonds_alone": 77, "in_the_pure_crystal": 16}, "8 THz": {"by_the_defects": 67, "by_their_mass_alone": 630, "by_their_bonds_alone": 550, "in_the_pure_crystal": 23}, "12 THz": {"by_the_defects": 110, "by_their_mass_alone": 88, "by_their_bonds_alone": 200, "in_the_pure_crystal": 35}, "16 THz": {"by_the_defects": 130, "by_their_mass_alone": 62, "by_their_bonds_alone": 150, "in_the_pure_crystal": 65}}}, "lowest_resonance": {"frequency_THz": 4.4}, "the_guest's_neighbours": [{"to": "4 N", "distance_Å": 1.96, "stretching_constant_eV_per_Å2": 27.8}], "B's_neighbours_in_the_pure_crystal": [{"to": "4 N", "distance_Å": 1.56, "stretching_constant_eV_per_Å2": 10.5}], "principal_stiffnesses_against_moving_that_atom_alone_eV_per_Å2": {"Y": [38.5, 38.5, 38.5], "B in the pure crystal": [34.8, 34.8, 34.8]}}, "PBEsol": {"mean_conductivity_at_300_K_W_per_m_K": {"pure": 844, "1e17 per cm³": 838, "1e18 per cm³": 801, "1e19 per cm³": 634, "1e20 per cm³": 274, "1e21 per cm³": 67.2}, "defects_per_cm3_that_lower_it_by": {"a tenth": 2.5e+18, "half": 4e+19}, "with_1e20_defects_per_cm3": {"fall_at_300_K_percent": 68, "added_thermal_resistivity_at_300_K_m_K_per_kW": 2.5, "conductivity_at_300_K_with_part_of_the_scattering_W_per_m_K": {"the change of mass alone": 340, "the change of the bonds alone": 284}, "other_conductivities_W_per_m_K": {"at 200 K": {"pure": 1640, "with_defects": 325}, "at 400 K": {"pure": 626, "with_defects": 261}, "at 600 K": {"pure": 436, "with_defects": 232}, "with boundaries that limit free paths to 20 nm, at 300 K": {"pure": 69.5, "with_defects": 55.4}, "with boundaries that limit free paths to 100 nm, at 300 K": {"pure": 225, "with_defects": 128}, "with boundaries that limit free paths to 1000 nm, at 300 K": {"pure": 566, "with_defects": 202}}, "below_which_half_of_the_heat_is_carried_by_relaxation_times_at_300_K": {"frequency_THz": {"pure": 11}, "free_path_nm": {"pure": 290}}, "mean_scattering_rates_of_phonons_at_300_K_per_ns": {"3 THz": {"by_the_defects": 9.4, "by_their_mass_alone": 1.3, "by_their_bonds_alone": 1.9, "in_the_pure_crystal": 5.2}, "4 THz": {"by_the_defects": 410, "by_their_mass_alone": 5.5, "by_their_bonds_alone": 7.2, "in_the_pure_crystal": 9.2}, "6 THz": {"by_the_defects": 100, "by_their_mass_alone": 110, "by_their_bonds_alone": 80, "in_the_pure_crystal": 17}, "8 THz": {"by_the_defects": 68, "by_their_mass_alone": 550, "by_their_bonds_alone": 520, "in_the_pure_crystal": 23}, "12 THz": {"by_the_defects": 110, "by_their_mass_alone": 79, "by_their_bonds_alone": 190, "in_the_pure_crystal": 37}, "16 THz": {"by_the_defects": 130, "by_their_mass_alone": 64, "by_their_bonds_alone": 140, "in_the_pure_crystal": 69}}}, "lowest_resonance": {"frequency_THz": 4.5}, "the_guest's_neighbours": [{"to": "4 N", "distance_Å": 1.96, "stretching_constant_eV_per_Å2": 26.7}], "B's_neighbours_in_the_pure_crystal": [{"to": "4 N", "distance_Å": 1.56, "stretching_constant_eV_per_Å2": 10.0}], "principal_stiffnesses_against_moving_that_atom_alone_eV_per_Å2": {"Y": [37.1, 37.1, 37.1], "B in the pure crystal": [33.0, 33.0, 33.0]}}}, "agreement": "At 300 K, 1e20 of these defects per cm³ lower the mean conductivity by 68% in r²SCAN, 68% in HSE06 and 68% in PBEsol. So the methods agree closely on the added resistivity, whose largest value is 1.08 times the smallest. Beside that of the B that it replaces, the guest's mean stiffness is 15% higher in r²SCAN, 10% higher in HSE06 and 13% higher in PBEsol. In every method the changes of mass and of the bonds scatter about equally. The lowest resonance is at 4.5 THz in r²SCAN, 4.4 THz in HSE06 and 4.5 THz in PBEsol.", "structure": {"host": {"cell_in_Å": {"r²SCAN": {"a": 3.613}, "HSE06": {"a": 3.597}, "PBEsol": {"a": 3.607}}, "sites_in_r²SCAN": [["B", "4a", 0.0, 0.0, 0.0], ["N", "4c", 0.25, 0.25, 0.25]], "starting_structure": "a measured one from the Crystallography Open Database"}, "the_guest's_place_in_r²SCAN_as_fractions_of_the_cell": [0.001, 0.001, 0.999], "nearby_atoms_in_r²SCAN_in_Å_from_the_guest_with_x_along_a_and_y_in_the_plane_of_a_and_b": [["Y", 0.0, 0.0, 0.0], ["N", 1.14, 1.14, 1.15], ["N", -1.14, -1.14, 1.14], ["N", -1.15, 1.14, -1.14], ["N", 1.14, -1.15, -1.14], ["B", 1.87, 1.87, 0.05], ["B", -1.88, -1.88, 0.05], ["B", -1.88, 0.05, -1.87], ["B", -0.05, 1.87, -1.87], ["B", 1.87, 0.05, 1.88], ["B", -0.05, -1.88, 1.88], ["B", 1.87, -1.88, -0.05], ["B", 0.05, -1.88, -1.87], ["B", 1.87, -0.05, -1.87], ["B", -1.88, 1.87, -0.05], ["B", -1.88, -0.05, 1.88], ["B", 0.05, 1.87, 1.88]]}, "notes": {"on all the methods": ["These values are for this defect alone, spread at random, with no clusters or precipitates. The higher concentrations may be far more than the crystal can dissolve.", "Spin–orbit coupling is left out.", "In r²SCAN, the added resistivity at 1e20 per cm³ changes by 1.8% without the finest mesh of wavevectors, by relaxation times.", "In the small supercell, one k-point leaves a force of up to 0.34 eV/Å in r²SCAN on the structure that was relaxed with several. So the defect feels its periodic images strongly there, and the other methods' differences from r²SCAN are less sure.", "The pure crystal's own force constants and scattering rates were calculated once beforehand, in 86 core-hours, which the runs below leave out."]}, "run_times": ["r²SCAN relaxation in VASP (64 atoms): 396 s on 32 vCPUs (AMD EPYC).", "r²SCAN relaxation in VASP, 2 runs (64 to 216 atoms): 44 to 897 s each on 16 vCPUs (AMD EPYC, Intel Xeon).", "r²SCAN force constants in VASP, 3 runs (64 to 216 atoms): 381 to 1,891 s each on 16 vCPUs (AMD EPYC, Intel Xeon).", "the change in the force constants, and the supercell's stability, 4 runs: 1 to 3 s each on 4 vCPUs (AMD EPYC, Intel Xeon).", "the T-matrix, and the Boltzmann equation in phono3py, 3 runs: 279 to 312 s each on 16 vCPUs (Intel Xeon).", "the scattering's phase shifts, for any resonances, 3 runs: 111 to 118 s each on 16 vCPUs (AMD EPYC).", "HSE06 relaxation in VASP (64 atoms): 143 s on 16 vCPUs (AMD EPYC).", "HSE06 force constants in VASP (64 atoms): 1,096 s on 16 vCPUs (AMD EPYC).", "PBEsol relaxation in VASP (64 atoms): 82 s on 16 vCPUs (AMD EPYC).", "PBEsol force constants in VASP (64 atoms): 206 s on 16 vCPUs (AMD EPYC)."]}